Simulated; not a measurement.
{"formula": "BaS", "space_group": "Fm-3m", "property": "the electronic and static permittivities, Born charges and optical vibrations at Γ", "method": {"name": "the dielectric response, starting from the crystal as relaxed in r²SCAN+D4", "program": "our DFT code", "run_in": "r²SCAN+D4", "as_run": ["Our DFT code calculated the response to a field by perturbation theory in r²SCAN, and the vibrations at Γ from displacements in r²SCAN+D4, for the relaxed crystal."], "by_quantity": ["birefringence: r²SCAN, of the electrons alone, at long wavelengths; in size", "electronic permittivity: r²SCAN", "refractive index: r²SCAN, of the electrons alone, at long wavelengths"], "in_general": "Perturbation theory gives the electronic permittivity and, except in most magnets, the Born charges. Where it can't take the ground state's functional, another stands in. Harmonic vibrations give the ions' part. Against measurements, r²SCAN's electronic permittivity was typically 5% off (HSE06's 2%), at worst 31% high or 66% low, and the top frequency 3%. Across 120 crystals, r²SCAN's static permittivity was typically 4% off below 20, and 21% above. Our DFT code gives the electrons' response and force constants. A repeat uses VASP. Our own scripts take slopes where runs give only forces or Berry phases, impose symmetry and sum rules, find the modes, and apply Gonze and Lee's formulas."}, "notes": ["Our DFT code calculated the response to a field by perturbation theory in r²SCAN, and the vibrations at Γ from displacements in r²SCAN+D4, for the relaxed crystal."], "values": {"electronic_permittivity": "4.4 (in r²SCAN)", "static_permittivity": 12.9, "refractive_index": "2.097 (in r²SCAN)", "birefringence": "0 (in r²SCAN)", "lowest_optical_vibration_at_Γ_in_cm⁻¹": 149, "highest_vibration_at_Γ_without_the_longitudinal_shift_in_cm⁻¹": 149, "highest_vibration_at_Γ_with_the_longitudinal_shift_in_cm⁻¹": 255}, "structure": {"cell": {"a": 6.406}, "sites": [["Ba", "4a", 0, 0, 0], ["S", "4b", 0.5, 0.5, 0.5]], "relaxed_in": "r²SCAN+D4", "starting_structure": "a measured one from the Crystallography Open Database"}, "notes_on_the_results": {"notes": ["Electronic permittivity ε∞, with the ions held: 4.40. Well below the gap and above the vibrations, the mean gives a refractive index of 2.097.", "Born charges in e, as means over directions: Ba +2.56, S −2.56.", "Static permittivity, with the ions free and the cell held: 12.9. The ions' part comes from the vibration at 149 cm⁻¹, whose kinetic energy is 81% S and 19% Ba.", "Optical vibrations at Γ, without the longitudinal shift, in cm⁻¹: 149* (×3). Those marked * are infrared-active. With the field that a long polar wave brings, the highest frequency in any direction is 255 cm⁻¹."]}, "run_times": {"this_calculation": ["Our DFT code, r²SCAN+D4 finite-difference Γ-point phonons with their ground state (2 atoms, 6×6×6 k-mesh): 4 s on 4 vCPUs (Intel Xeon).", "Our DFT code, r²SCAN DFPT permittivity and Born charges with their ground state (2 atoms, 6×6×6 k-mesh, 6×6×6 k-mesh for the field's response in a reduced basis): 16 s on 4 vCPUs (Intel Xeon).", "Together these used 80 vCPU-seconds."]}}